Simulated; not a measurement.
{"material": "IrTe₂ on GaN(10-10)", "family": "contacts to nitride semiconductors", "design": {"semiconductor": "GaN", "face": "(10-10)", "contact": "IrTe2"}, "name": "IrTe₂ on GaN(10-10)", "semiconductor": "GaN", "semiconductor_face": "(10-10)", "contact": "IrTe2", "contact_structure": "relaxed from COD 9009106", "contact_space_group": "P-3m1", "spin": "none, so any magnetic order is left out", "terminating_element": null, "segregated_element": null, "method": "Periodic cells of alternating semiconductor and contact, each with two interfaces and its own orientation of the contact, which takes the strain. The learned potential PET-MAD chose each cell's endings and arrangement. Our DFT code then relaxed all but the semiconductor's middle in r²SCAN (PAW, 480 eV). A barrier joins r²SCAN's Fermi level to the bulk's HSE06 band edges through the electrostatic potential in that middle, with spin–orbit coupling in the valence edge. It and the interface energy are means of the cell's two interfaces. The interface energy is against the bulk semiconductor and the strained contact, whose strain energy is the learned potential's, at the chemical potentials given, which are in the middle of any range that is left free, and against the pure element for any added atoms. That with no reservoir has each cell at the potentials that favour it least, of those that the two crystals allow. A relaxation has settled once its forces are under 0.12 eV/Å and the next step promises under 0.03 eV, or once they are under 0.35 eV/Å and two steps have gained under 0.03 eV.", "check_against_measurements": {"summary": "This method failed its comparison with measurements on such contacts. Against published electron barriers of 13 contacts on GaN and AlN, it was 1.16 eV off (root mean square), though studies of n-type and p-type layers differ by more than that among themselves. Within one study, the difference between two contacts was 1.00 eV off, which is worse than the 0.42 eV of predicting none. AlGaN₂, BN, most compounds and interface energies are unchecked. That comparison came before the search was made to favour stoichiometric faces, and a rerun of most of its cases was still worse than predicting none. The calculated gaps of GaN and AlN are 3.15 and 5.61 eV, against a measured 3.43 (Liu et al., MRS Proceedings) and 6.02 (Physical Review B 82, 075208, 2010). So these values are this method's, and aren't known to be a real contact's.", "properties": {}}, "notes": ["with one cell, the barrier is that of the arrangement found, and another search could give a different one", "every interface is clean and at 0 K; the search lets the outer 3 to 4 Å of each crystal mix, which for a reactive metal can take up most or all of the contact, as that may be only 11 Å thick", "the search is short and can miss the lowest arrangement, and the barriers have no image lowering or band bending", "the k-mesh is shifted to leave out the zone's centre, so states at a band's very edge aren't sampled; a negative barrier means that the Fermi level lies in the band, and its size is rough", "VASP supplied the band edges' small steps from the k-mesh to the true extrema, and the spin–orbit shift", "in choosing the cells, any more or less N than a stoichiometric face has was priced at whichever end of the semiconductor's range of chemical potentials favours it least"], "caution": "Some of these results are doubtful; see the notes after them.", "electron_barrier_eV": 1.5, "hole_barrier_eV": 1.65, "hse06_band_gap_eV": 3.15, "interface_energy_J_per_m2": 1.64, "interface_energy_with_no_reservoir_J_per_m2": 1.86, "values_are": "means over the cells", "cells_without_a_result": 0, "barrier_standard_error_eV": 0.27, "barrier_standard_error_is": "from the 0.27 eV by which such a contact's cells usually scatter", "chemical_potentials_against_the_elements_eV": {"Ga": -0.65, "N": -0.65, "Ir": -0.46, "Te": -0.23}, "cells": [{"contact_face": "(0001)", "contact_strains_percent": [5.0, -7.0], "area_angstrom2": 66.2, "formula": "Ga64Ir10N64Te28", "electron_barrier_eV": 1.5, "hole_barrier_eV": 1.65, "interface_energy_J_per_m2": 1.64, "k_mesh": [4, 4, 1], "largest_force_eV_per_angstrom": 0.192, "relaxation_settled": false, "thickest_mixed_layer_angstrom": 0.0, "contact_atoms": 38, "contact_atoms_over_3.6_angstrom_from_the_semiconductors": 30, "structure_from_the_learned_potential": {"lattice_angstrom": [[-6.377, 0.0, 0.0], [-3.188, -10.388, 0.0], [-2.27, -0.49, 38.898]], "species": ["Te", "Te", "Te", "Te", "Te", "Te", "Te", "Te", "Te", "Ga", "N", "N", "Ga", "Ga", "N", "N", "Ga", "N", "Ga", "Ga", "N", "N", "N", "Ga", "Ga", "Ga", "N", "Ga", "Ga", "N", "N", "Ga", "N", "N", "N", "N", "N", "Ga", "Ga", "Ga", "Ga", "Ga", "N", "Ga", "N", "Ga", "N", "Ga", "N", "Ga", "N", "Ga", "N", "Ga", "N", "Ga", "N", "Ga", "N", "Ga", "N", "Ga", "N", "Ga", "N", "Ga", "N", "Ga", "N", "Ga", "N", "Ga", "N", "Ga", "N", "Ga", "N", "Ga", "N", "Ga", "N", "Ga", "N", "Ga", "N", "Ga", "N", "Ga", "N", "Ga", "N", "Ga", "N", "Ga", "N", "Ga", "N", "Ga", "N", "Ga", "N", "Ga", "N", "Ga", "N", "Ga", "Ga", "Ga", "Ga", "N", "N", "N", "N", "N", "Ga", "N", "N", "Ga", "Ga", "N", "Ga", "Ga", "Ga", "N", "N", "N", "Ga", "Ga", "N", "Ga", "N", "N", "Ga", "Ga", "N", "N", "Ga", "Te", "Te", "Te", "Te", "Te", "Te", "Te", "Te", "Te", "Ir", "Ir", "Ir", "Ir", "Ir", "Te", "Te", "Te", "Te", "Te", "Te", "Te", "Te", "Te", "Te", "Ir", "Ir", "Ir", "Ir", "Ir"], "cartesian_positions_angstrom": [[-1.276, -1.146, -15.291], [-4.481, -7.386, -15.328], [-7.735, -9.487, -15.27], [-4.475, -3.324, -15.3], [-7.685, -5.32, -15.17], [-5.332, -9.722, -12.662], [-4.75, -2.996, -12.012], [-7.824, -8.378, -12.009], [-1.574, -3.172, -11.984], [-1.636, -0.014, -10.186], [-7.951, -7.158, -10.15], [-1.592, -2.021, -10.139], [-7.96, -5.192, -10.112], [-4.796, 0.041, -10.082], [-4.78, -7.092, -10.1], [-4.781, -1.932, -10.088], [-4.777, -5.239, -10.037], [-3.241, -9.766, -9.242], [-3.246, -7.775, -9.246], [-6.305, -7.768, -9.213], [-3.171, -4.559, -9.185], [-6.375, -9.759, -9.19], [-6.379, -4.554, -9.18], [-6.374, -2.614, -9.158], [-3.187, -2.617, -9.156], [-0.017, 0.006, -7.356], [-3.174, -7.174, -7.375], [-3.19, 0.002, -7.336], [-3.183, -5.228, -7.327], [-6.381, -1.953, -7.356], [-3.186, -1.957, -7.354], [-6.376, -5.222, -7.322], [-6.384, -7.165, -7.355], [-7.982, -9.759, -6.452], [-4.779, -4.558, -6.443], [-1.593, -4.558, -6.438], [-4.787, -9.748, -6.441], [-4.778, -7.791, -6.44], [-7.971, -7.802, -6.437], [-4.783, -2.602, -6.424], [-1.594, -2.606, -6.42], [-1.594, -5.2, -4.586], [-7.972, -7.154, -4.604], [-4.782, -5.197, -4.588], [-4.782, -7.151, -4.607], [-7.973, -10.386, -4.594], [-4.783, -1.955, -4.604], [-4.782, -10.384, -4.59], [-1.594, -1.954, -4.602], [-3.188, -7.789, -3.682], [-3.188, -9.746, -3.682], [-6.377, -7.789, -3.682], [-6.377, -9.746, -3.682], [-6.377, -2.595, -3.682], [-6.377, -4.552, -3.682], [-3.188, -2.595, -3.682], [-3.188, -4.552, -3.682], [-6.377, -5.192, -1.841], [-6.377, -7.148, -1.841], [-3.188, -5.192, -1.841], [-3.188, -7.148, -1.841], [-6.377, -10.386, -1.841], [-3.188, -1.955, -1.841], [-3.188, -10.386, -1.841], [-6.377, -1.955, -1.841], [-7.971, -7.789, -0.92], [-7.971, -9.746, -0.92], [-4.783, -7.789, -0.92], [-4.783, -9.746, -0.92], [-4.783, -2.595, -0.92], [-4.783, -4.552, -0.92], [-1.594, -2.595, -0.92], [-1.594, -4.552, -0.92], [-4.783, -5.192, 0.92], [-4.783, -7.148, 0.92], [-1.594, -5.192, 0.92], [-7.971, -7.148, 0.92], [-4.783, -10.386, 0.92], [-1.594, -1.955, 0.92], [-7.971, -10.386, 0.92], [-4.783, -1.955, 0.92], [-6.377, -7.789, 1.841], [-6.377, -9.746, 1.841], [-3.188, -7.789, 1.841], [-3.188, -9.746, 1.841], [-3.188, -2.595, 1.841], [-3.188, -4.552, 1.841], [-6.377, -2.595, 1.841], [-6.377, -4.552, 1.841], [-3.188, -5.192, 3.682], [-3.188, -7.148, 3.682], [-6.377, -5.192, 3.682], [-6.377, -7.148, 3.682], [-3.188, -10.386, 3.682], [-6.377, -1.955, 3.682], [-6.377, -10.386, 3.682], [-3.188, -1.955, 3.682], [-4.782, -7.794, 4.587], [-4.783, -9.749, 4.604], [-7.971, -7.791, 4.588], [-7.973, -9.746, 4.606], [-1.592, -2.592, 4.594], [-1.594, -4.55, 4.604], [-4.783, -2.591, 4.59], [-4.783, -4.549, 4.602], [-4.783, -5.196, 6.421], [-7.971, -5.193, 6.425], [-1.594, -0.004, 6.437], [-4.787, 0.007, 6.44], [-4.779, -1.951, 6.441], [-4.784, -7.148, 6.438], [-7.976, -7.147, 6.443], [-1.583, -1.961, 6.451], [-6.37, -9.754, 7.354], [-6.377, -7.809, 7.323], [-3.192, -4.544, 7.354], [-6.374, -4.541, 7.356], [-3.194, -7.815, 7.328], [-3.186, -2.586, 7.335], [-3.204, -9.763, 7.375], [-6.36, -2.581, 7.355], [-3.19, -5.203, 9.156], [-6.38, -5.199, 9.157], [-6.376, -7.139, 9.18], [-3.19, -1.954, 9.188], [-3.207, -7.144, 9.185], [-3.259, 0.037, 9.212], [-6.319, 0.03, 9.247], [-6.325, -1.962, 9.24], [-7.977, -7.822, 10.038], [-1.596, -4.514, 10.088], [-7.974, -9.674, 10.1], [-1.581, -2.542, 10.081], [-4.795, -7.776, 10.113], [-4.786, -4.603, 10.138], [-4.804, -9.742, 10.154], [-4.74, -2.596, 10.182], [-4.803, -5.755, 11.984], [-1.754, -0.584, 12.013], [-8.0, -5.583, 12.012], [-4.236, -1.921, 12.656], [-5.097, -7.933, 15.169], [-1.915, -5.932, 15.289], [-8.305, -9.994, 15.316], [-1.848, -1.702, 15.283], [-5.115, -3.756, 15.281], [-6.024, -1.688, 16.722], [-6.038, -9.999, 16.631], [-2.939, -7.935, 16.689], [-6.033, -5.904, 16.634], [-2.863, -3.782, 16.619], [-3.841, -10.014, 18.1], [-7.052, -7.948, 18.022], [-3.848, -5.807, 18.081], [-7.02, -3.818, 18.036], [-3.783, -1.702, 18.052], [-8.069, -9.957, 20.858], [-4.835, -7.9, 20.778], [-1.621, -5.835, 20.871], [-4.81, -3.691, 20.817], [-1.643, -1.7, 20.857], [-5.799, -1.66, 22.278], [-5.819, -9.954, 22.176], [-2.65, -7.879, 22.267], [-5.73, -5.828, 22.196], [-2.624, -3.789, 22.264]]}, "structure_relaxed_in_r2scan": {"lattice_angstrom": [[-6.377, 0.0, 0.0], [-3.188, -10.388, 0.0], [-3.352, -0.499, 39.625]], "species": ["Te", "Te", "Te", "Te", "Te", "Te", "Te", "Te", "Te", "Ga", "N", "N", "Ga", "Ga", "N", "N", "Ga", "N", "Ga", "Ga", "N", "N", "N", "Ga", "Ga", "Ga", "N", "Ga", "Ga", "N", "N", "Ga", "N", "N", "N", "N", "N", "Ga", "Ga", "Ga", "Ga", "Ga", "N", "Ga", "N", "Ga", "N", "Ga", "N", "Ga", "N", "Ga", "N", "Ga", "N", "Ga", "N", "Ga", "N", "Ga", "N", "Ga", "N", "Ga", "N", "Ga", "N", "Ga", "N", "Ga", "N", "Ga", "N", "Ga", "N", "Ga", "N", "Ga", "N", "Ga", "N", "Ga", "N", "Ga", "N", "Ga", "N", "Ga", "N", "Ga", "N", "Ga", "N", "Ga", "N", "Ga", "N", "Ga", "N", "Ga", "N", "Ga", "N", "Ga", "N", "Ga", "Ga", "Ga", "Ga", "N", "N", "N", "N", "N", "Ga", "N", "N", "Ga", "Ga", "N", "Ga", "Ga", "Ga", "N", "N", "N", "Ga", "Ga", "N", "Ga", "N", "N", "Ga", "Ga", "N", "N", "Ga", "Te", "Te", "Te", "Te", "Te", "Te", "Te", "Te", "Te", "Ir", "Ir", "Ir", "Ir", "Ir", "Te", "Te", "Te", "Te", "Te", "Te", "Te", "Te", "Te", "Te", "Ir", "Ir", "Ir", "Ir", "Ir"], "cartesian_positions_angstrom": [[-0.564, -1.729, -15.614], [-3.787, -7.893, -15.63], [-6.984, -10.019, -15.724], [-3.806, -3.787, -15.585], [-6.992, -5.827, -15.652], [-4.605, -9.81, -12.718], [-4.701, -3.006, -11.988], [-8.224, -9.211, -12.569], [-1.662, -3.103, -11.916], [-1.587, 0.03, -10.186], [-7.968, -7.078, -10.011], [-1.607, -2.009, -10.124], [-7.976, -5.244, -10.007], [-4.791, 0.062, -10.191], [-4.777, -7.094, -10.045], [-4.774, -1.96, -10.148], [-4.777, -5.266, -9.987], [-3.195, -9.766, -9.225], [-3.189, -7.75, -9.282], [-6.369, -7.746, -9.288], [-3.197, -4.517, -9.147], [-6.374, -9.762, -9.255], [-6.369, -4.517, -9.167], [-6.369, -2.607, -9.145], [-3.199, -2.606, -9.118], [-0.002, 0.03, -7.37], [-3.19, -7.171, -7.336], [-3.19, 0.035, -7.381], [-3.19, -5.237, -7.322], [-6.376, -1.937, -7.352], [-3.19, -1.93, -7.337], [-6.376, -5.234, -7.33], [-6.374, -7.171, -7.34], [-7.97, -9.747, -6.451], [-4.784, -4.549, -6.428], [-1.593, -4.55, -6.432], [-4.785, -9.749, -6.448], [-4.782, -7.786, -6.445], [-7.97, -7.784, -6.45], [-4.785, -2.599, -6.421], [-1.593, -2.599, -6.425], [-1.594, -5.202, -4.593], [-7.971, -7.152, -4.591], [-4.783, -5.202, -4.591], [-4.783, -7.152, -4.589], [-7.97, -10.378, -4.606], [-4.784, -1.95, -4.596], [-4.784, -10.38, -4.605], [-1.594, -1.951, -4.598], [-3.188, -7.789, -3.682], [-3.188, -9.746, -3.682], [-6.377, -7.789, -3.682], [-6.377, -9.746, -3.682], [-6.377, -2.595, -3.682], [-6.377, -4.552, -3.682], [-3.188, -2.595, -3.682], [-3.188, -4.552, -3.682], [-6.377, -5.192, -1.841], [-6.377, -7.148, -1.841], [-3.188, -5.192, -1.841], [-3.188, -7.148, -1.841], [-6.377, -10.386, -1.841], [-3.188, -1.955, -1.841], [-3.188, -10.386, -1.841], [-6.377, -1.955, -1.841], [-7.971, -7.789, -0.92], [-7.971, -9.746, -0.92], [-4.783, -7.789, -0.92], [-4.783, -9.746, -0.92], [-4.783, -2.595, -0.92], [-4.783, -4.552, -0.92], [-1.594, -2.595, -0.92], [-1.594, -4.552, -0.92], [-4.783, -5.192, 0.92], [-4.783, -7.148, 0.92], [-1.594, -5.192, 0.92], [-7.971, -7.148, 0.92], [-4.783, -10.386, 0.92], [-1.594, -1.955, 0.92], [-7.971, -10.386, 0.92], [-4.783, -1.955, 0.92], [-6.377, -7.789, 1.841], [-6.377, -9.746, 1.841], [-3.188, -7.789, 1.841], [-3.188, -9.746, 1.841], [-3.188, -2.595, 1.841], [-3.188, -4.552, 1.841], [-6.377, -2.595, 1.841], [-6.377, -4.552, 1.841], [-3.188, -5.192, 3.682], [-3.188, -7.148, 3.682], [-6.377, -5.192, 3.682], [-6.377, -7.148, 3.682], [-3.188, -10.386, 3.682], [-6.377, -1.955, 3.682], [-6.377, -10.386, 3.682], [-3.188, -1.955, 3.682], [-4.783, -7.798, 4.592], [-4.783, -9.749, 4.592], [-7.97, -7.798, 4.592], [-7.971, -9.749, 4.591], [-1.595, -2.588, 4.604], [-1.594, -4.547, 4.597], [-4.781, -2.589, 4.604], [-4.783, -4.548, 4.599], [-4.783, -5.195, 6.426], [-7.969, -5.195, 6.421], [-1.594, 0.008, 6.449], [-4.782, 0.006, 6.447], [-4.778, -1.956, 6.447], [-4.783, -7.146, 6.434], [-7.97, -7.146, 6.431], [-1.593, -1.955, 6.449], [-6.378, -9.767, 7.343], [-6.376, -7.829, 7.331], [-3.186, -4.528, 7.339], [-6.377, -4.533, 7.349], [-3.188, -7.83, 7.325], [-3.185, -2.562, 7.377], [-3.188, -9.766, 7.339], [-6.373, -2.567, 7.366], [-3.174, -5.2, 9.125], [-6.388, -5.201, 9.144], [-6.384, -7.113, 9.17], [-3.184, -1.967, 9.251], [-3.179, -7.112, 9.156], [-3.196, 0.047, 9.289], [-6.374, 0.044, 9.28], [-6.366, -1.97, 9.221], [-7.974, -7.864, 9.985], [-1.6, -4.55, 10.147], [-7.975, -9.69, 10.047], [-1.58, -2.54, 10.178], [-4.778, -7.838, 10.018], [-4.773, -4.597, 10.113], [-4.783, -9.678, 10.021], [-4.783, -2.568, 10.174], [-4.737, -5.69, 11.914], [-1.297, -1.358, 12.542], [-8.027, -5.588, 12.016], [-4.936, -1.996, 12.708], [-5.577, -8.484, 15.434], [-2.31, -6.396, 15.562], [-8.825, -10.449, 15.597], [-2.358, -2.234, 15.612], [-5.54, -4.345, 15.55], [-6.496, -2.217, 16.901], [-6.553, -10.514, 16.853], [-3.444, -8.372, 16.975], [-6.382, -6.478, 16.968], [-3.297, -4.324, 16.929], [-4.314, -10.519, 18.296], [-7.506, -8.484, 18.296], [-4.235, -6.293, 18.445], [-7.411, -4.354, 18.274], [-4.258, -2.241, 18.314], [-8.448, -10.525, 21.214], [-5.271, -8.412, 21.246], [-2.075, -6.365, 21.178], [-5.247, -4.288, 21.218], [-2.046, -2.186, 21.223], [-6.158, -2.226, 22.653], [-6.213, -10.509, 22.649], [-2.994, -8.427, 22.607], [-6.242, -6.337, 22.58], [-2.992, -4.273, 22.537]]}}], "notes_on_the_results": {"notes": ["the relaxation of cell 1 stopped before it had settled, so those values aren't a fully relaxed interface's", "the search could add or remove atoms at the chemical potentials given, as if from a reservoir, and the interface energy includes what that gained; had the two crystals been their only source, with pure elements left over, the same cells would give 1.86 J/m², or less if those elements reacted in turn"]}, "run_times": ["structure search with the learned potential PET-MAD (166 atoms): 814 s on 16 vCPUs (AMD EPYC).", "r²SCAN relaxation in our DFT code (166 atoms): 1,296 s on 16 vCPUs (Intel Xeon).", "r²SCAN single point in our DFT code (166 atoms): 1,521 s on 16 vCPUs (Intel Xeon)."]}